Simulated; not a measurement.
{"material": "amorphous SiO₂/largely crystalline HfO₂ with an oxide layer of 75% Nb and 25% Sr", "family": "dipole layers between amorphous silica and largely crystalline hafnia", "design": {"dopant": "Sr", "codopant": "Nb", "share": 75}, "added_cations_1e14_per_cm2": {"Nb": 5.44, "Sr": 1.81}, "method": "Learned potentials made this structure. NEP89 quenched the two films, and PET-MAD relaxed them, and then, with every mass set to 25 u, melted the middle of the stack at 5000 K, held it at 3200 K for 4.5 ps, cooled it to 1400 K in 9 ps and then to 100 K, and relaxed it. r²SCAN at 500 eV (PAW, Γ point, dipole correction) then relaxed it for up to 12 steps, towards 0.12 eV/Å. Atoms tagged 0 stayed where the potentials put them, and those tagged 2 moved as one body. The undoped stacks' and crystalline oxides' values were calculated beforehand in the DFT code, with the same PAW files. A threshold shift is the vacuum step of a blank, which is the same stack with a layer of HfO₂, less this stack's.", "check_against_measurements": "This method missed its check: for six elements, differences between mean shifts were 0.32 V off, where 0.25 was allowed and predicting no change gives 0.44. That supports a large change's direction, and not its size. The other quantities are unchecked. No measured shift was compared for Nb. Measured with Sr alone, in other stacks: the most negative of five caps of unknown dose (Kirsch et al., Applied Physics Letters, 2008), whose shifts were 0.25 to 0.6 V in size (Sivasubramani et al., VLSI Symposium 2007).", "limits": "There is no silicon channel, gate metal or fixed charge, and the layer was put at the interface by hand. The potentials have no explicit long-range electrostatics. PET-MAD's energies favour large dipoles more than r²SCAN's do, so it probably exaggerates differences between layers. The slab's free faces can set its gap. The melt's height is fixed by an assumed volume for each oxide, which the added thickness mostly repeats.", "note": "This is one small glass. Its step scatters from glass to glass by 0.6 to 1.2 V, depending on the layer, so only the mean of many is a prediction. A state's shares are as the DFT code divides it among the atoms, and another division would give other shares.", "zero_of_the_shifts": "The blank only adds HfO₂ to HfO₂, which should shift nothing, yet its vacuum step lies 0.26 ± 0.05 V from that of the stack with no layer, for an unknown cause. So the zero of these shifts is unsure by about that much, and those from the blank were mostly more negative than the measured ones.", "threshold_shift_of_all_cells_V": {"mean": -0.516, "standard_error": 0.071, "cells": 128, "mean_from_the_stack_with_no_layer": -0.252}, "r2SCAN": {"vacuum_step_hafnia_less_silica_eV": 0.052, "slab_gap_eV": 2.609, "highest_filled_state_shares": {"Si": 0.0, "O": 0.96, "Hf": 0.04, "Nb": 0.0, "Sr": 0.0}, "lowest_empty_state_shares": {"Si": 0.01, "O": 0.34, "Hf": 0.02, "Nb": 0.62, "Sr": 0.01}, "threshold_shift_V": -2.135, "largest_force_left_eV_per_angstrom": 0.101, "dopants": {"Nb": {"effective_coordination_number": 4.39, "oxygen_bond_angstrom": 1.904, "share_of_its_oxygens_on_Si": 0.31, "share_of_its_oxygens_on_Hf": 0.58}, "Sr": {"effective_coordination_number": 6.38, "oxygen_bond_angstrom": 2.564, "share_of_its_oxygens_on_Si": 0.82, "share_of_its_oxygens_on_Hf": 0.09}}, "Si_O_Si_bridges": 41, "oxygens_on_one_Si": 14, "O_O_bonds": 0}, "structure_from_the_learned_potentials": {"cell_angstrom": [10.5, 10.5, 30.0], "elements": "Si Si Si O O Si O Si O O O O O Si O Si O Si O O O Si O O Si O O O O O Si Si Si O Si Si O Si O O O O Si O Si O O O O O Si Si O O O Si Si O O O Si O O Si O O O O O O O O Hf O O O Hf O O O O O O O O O O O Hf Hf O O O O Hf O Hf Hf Hf Hf Hf O O O O Hf O Hf O Hf Hf O O O O Hf O O Hf O Hf Hf Hf O O Hf Hf O Hf Hf O O O O Hf O O O O O O O O O O O Nb O O O Nb Sr O O O Nb O O Nb O Nb Nb Sr O O O O O O", "tags": "1000001001111010101000100000111111001100000110100011111111101111011010001222122122122221111112211121212112121222112111222112211122122121112212211111111111111111111111111", "positions_angstrom": [[4.441, 5.399, 11.94], [4.351, 6.326, 9.058], [2.448, 8.462, 8.209], [2.838, 4.144, 6.369], [7.627, 9.33, 5.511], [5.653, 1.527, 7.958], [4.879, 1.069, 9.314], [7.677, 0.293, 6.206], [6.146, 0.677, 6.639], [7.822, 4.528, 15.326], [9.099, 7.446, 12.026], [4.232, 6.374, 10.66], [2.234, 6.453, 15.31], [7.079, 5.138, 6.312], [9.611, 1.511, 12.561], [1.261, 4.443, 6.619], [3.18, 4.349, 11.672], [0.442, 7.311, 6.56], [5.504, 9.414, 10.458], [1.574, 8.473, 6.826], [0.241, 3.421, 5.818], [9.214, 2.897, 6.134], [8.632, 5.072, 12.752], [8.537, 1.519, 5.475], [8.112, 7.9, 6.141], [5.745, 7.101, 8.9], [7.882, 7.853, 7.762], [10.353, 6.924, 8.011], [0.896, 3.34, 11.95], [0.382, 10.304, 11.116], [0.369, 5.672, 9.11], [9.459, 0.562, 11.217], [8.762, 6.009, 11.357], [1.56, 5.691, 10.239], [7.291, 6.694, 8.751], [4.309, 4.074, 7.048], [8.181, 10.063, 11.1], [8.089, 8.144, 13.119], [3.362, 9.729, 8.557], [4.557, 2.524, 7.36], [8.149, 4.062, 5.75], [8.451, 0.153, 7.624], [8.473, 1.536, 8.492], [9.707, 5.312, 10.219], [4.242, 10.19, 9.825], [7.405, 5.312, 7.903], [1.565, 8.512, 9.616], [3.285, 7.091, 8.123], [7.002, 2.208, 8.562], [9.685, 7.836, 5.707], [6.602, 9.996, 11.564], [8.556, 5.674, 14.416], [7.576, 6.429, 10.33], [9.678, 7.423, 18.038], [4.196, 0.97, 16.304], [8.988, 10.242, 14.981], [1.697, 9.391, 10.996], [9.214, 1.49, 9.921], [1.143, 5.346, 17.328], [4.376, 4.826, 8.482], [1.382, 10.312, 15.316], [6.673, 8.765, 12.638], [2.065, 0.774, 14.112], [1.618, 4.768, 11.602], [0.984, 4.418, 8.239], [3.039, 10.427, 10.925], [2.574, 3.173, 13.982], [9.368, 2.627, 7.732], [1.336, 8.717, 14.983], [7.318, 6.586, 5.577], [1.026, 5.926, 5.981], [5.529, 4.662, 6.122], [3.143, 0.906, 18.202], [3.718, 6.375, 22.702], [6.205, 1.128, 24.462], [3.718, 9.874, 22.704], [9.108, 1.518, 19.061], [6.248, 6.375, 22.505], [1.001, 6.371, 22.526], [5.156, 4.626, 20.878], [6.204, 4.626, 24.459], [3.406, 1.121, 24.522], [5.262, 1.09, 20.879], [8.645, 8.122, 24.525], [0.96, 4.621, 24.482], [6.205, 8.131, 24.455], [8.975, 2.868, 22.71], [6.825, 8.098, 19.104], [5.819, 9.746, 20.102], [3.928, 4.378, 18.194], [4.238, 6.329, 18.875], [2.426, 2.836, 17.016], [2.29, 9.069, 20.283], [6.247, 9.882, 22.501], [2.257, 6.372, 24.105], [7.993, 5.99, 20.196], [9.834, 5.951, 19.587], [8.333, 9.004, 18.098], [10.092, 1.119, 23.005], [0.61, 7.097, 16.499], [7.498, 9.873, 24.09], [4.95, 8.033, 20.843], [1.002, 9.873, 22.524], [4.411, 10.0, 18.761], [2.628, 4.096, 19.667], [2.257, 2.87, 24.105], [1.224, 5.812, 12.796], [10.09, 4.619, 23.008], [7.605, 0.072, 19.313], [7.498, 6.372, 24.092], [2.257, 9.872, 24.106], [8.974, 9.87, 22.708], [10.372, 4.428, 20.817], [9.051, 2.344, 17.16], [6.25, 2.871, 22.502], [5.898, 2.88, 20.259], [10.074, 10.122, 18.793], [1.802, 0.151, 16.817], [7.498, 2.869, 24.091], [3.405, 8.122, 24.521], [4.836, 4.624, 22.986], [7.609, 3.892, 17.347], [6.078, 6.37, 20.152], [1.002, 2.866, 22.523], [3.72, 2.873, 22.706], [1.336, 2.96, 20.483], [0.352, 3.569, 17.046], [3.96, 6.427, 13.16], [4.835, 8.126, 22.984], [4.838, 1.124, 22.985], [6.526, 2.179, 17.027], [0.961, 8.123, 24.482], [8.644, 4.619, 24.523], [10.148, 8.325, 20.811], [10.091, 8.122, 23.007], [4.414, 4.269, 16.156], [0.343, 2.628, 18.785], [7.72, 2.872, 19.501], [0.962, 1.124, 24.482], [8.648, 1.118, 24.524], [9.278, 4.755, 17.988], [8.975, 6.371, 22.713], [3.404, 4.623, 24.52], [2.102, 8.0, 17.625], [1.396, 6.525, 19.78], [4.508, 2.502, 18.766], [6.118, 0.786, 16.002], [1.96, 8.518, 12.302], [9.117, 9.276, 16.247], [10.181, 1.149, 20.882], [0.615, 9.862, 20.432], [7.328, 2.845, 13.218], [0.086, 3.215, 14.922], [7.646, 7.008, 14.192], [6.07, 4.657, 18.456], [0.737, 2.215, 13.594], [5.24, 2.131, 14.421], [6.165, 0.938, 12.057], [3.709, 2.763, 15.404], [2.088, 1.087, 19.902], [2.275, 7.11, 13.648], [2.753, 7.531, 19.25], [4.124, 2.138, 12.07], [6.67, 9.8, 16.868], [10.403, 0.572, 14.979], [5.638, 4.402, 12.196], [9.921, 6.171, 15.103], [7.727, 0.764, 14.814], [9.036, 9.313, 13.672]]}, "structure_after_r2SCAN": {"cell_angstrom": [10.5, 10.5, 30.0], "elements": "Si Si Si O O Si O Si O O O O O Si O Si O Si O O O Si O O Si O O O O O Si Si Si O Si Si O Si O O O O Si O Si O O O O O Si Si O O O Si Si O O O Si O O Si O O O O O O O O Hf O O O Hf O O O O O O O O O O O Hf Hf O O O O Hf O Hf Hf Hf Hf Hf O O O O Hf O Hf O Hf Hf O O O O Hf O O Hf O Hf Hf Hf O O Hf Hf O Hf Hf O O O O Hf O O O O O O O O O O O Nb O O O Nb Sr O O O Nb O O Nb O Nb Nb Sr O O O O O O", "tags": "1000001001111010101000100000111111001100000110100011111111101111011010001222122122122221111112211121212112121222112111222112211122122121112212211111111111111111111111111", "positions_angstrom": [[4.365, 5.392, 11.93], [4.351, 6.326, 9.058], [2.448, 8.462, 8.209], [2.838, 4.144, 6.369], [7.627, 9.33, 5.511], [5.653, 1.527, 7.958], [4.862, 1.085, 9.306], [7.677, 0.293, 6.206], [6.146, 0.677, 6.639], [7.641, 4.575, 15.225], [9.089, 7.452, 11.982], [4.2, 6.377, 10.648], [2.181, 6.549, 15.31], [7.079, 5.138, 6.312], [9.47, 1.514, 12.488], [1.261, 4.443, 6.619], [3.108, 4.348, 11.629], [0.442, 7.311, 6.56], [5.45, 9.394, 10.406], [1.574, 8.473, 6.826], [0.241, 3.421, 5.818], [9.214, 2.897, 6.134], [8.568, 5.079, 12.709], [8.537, 1.519, 5.475], [8.112, 7.9, 6.141], [5.745, 7.101, 8.9], [7.882, 7.853, 7.762], [10.353, 6.924, 8.011], [0.775, 3.356, 11.838], [0.324, 10.286, 11.12], [0.353, 5.673, 9.105], [9.393, 0.534, 11.18], [8.745, 6.006, 11.335], [1.526, 5.736, 10.233], [7.291, 6.694, 8.751], [4.309, 4.074, 7.048], [8.108, 10.056, 10.98], [8.051, 8.159, 13.044], [3.362, 9.729, 8.557], [4.557, 2.524, 7.36], [8.149, 4.062, 5.75], [8.451, 0.153, 7.624], [8.473, 1.536, 8.492], [9.676, 5.306, 10.183], [4.206, 10.216, 9.821], [7.405, 5.312, 7.903], [1.542, 8.534, 9.593], [3.285, 7.091, 8.123], [7.002, 2.208, 8.562], [9.685, 7.836, 5.707], [6.546, 9.986, 11.502], [8.461, 5.68, 14.356], [7.556, 6.426, 10.319], [9.432, 7.462, 17.878], [3.961, 1.014, 16.213], [8.79, 10.304, 14.875], [1.662, 9.406, 10.981], [9.234, 1.485, 9.891], [1.033, 5.387, 17.224], [4.376, 4.826, 8.482], [1.164, 10.329, 15.201], [6.624, 8.745, 12.551], [1.867, 0.751, 13.985], [1.547, 4.771, 11.58], [0.984, 4.418, 8.239], [2.987, 10.465, 10.898], [2.395, 3.16, 13.863], [9.368, 2.627, 7.732], [1.099, 8.737, 14.882], [7.318, 6.586, 5.577], [1.026, 5.926, 5.981], [5.529, 4.662, 6.122], [2.863, 0.946, 18.087], [3.26, 6.383, 22.472], [5.748, 1.136, 24.231], [3.26, 9.882, 22.474], [8.786, 1.551, 18.821], [5.79, 6.383, 22.274], [0.543, 6.379, 22.296], [4.76, 4.632, 20.658], [5.747, 4.634, 24.229], [2.948, 1.129, 24.292], [4.889, 1.118, 20.645], [8.187, 8.13, 24.295], [0.502, 4.629, 24.252], [5.748, 8.139, 24.224], [8.517, 2.876, 22.48], [6.495, 8.132, 18.977], [5.492, 9.768, 19.941], [3.554, 4.452, 18.034], [3.944, 6.377, 18.637], [2.16, 2.897, 16.84], [1.915, 9.159, 20.176], [5.789, 9.89, 22.27], [1.799, 6.38, 23.875], [7.653, 6.016, 19.972], [9.547, 6.112, 19.529], [8.016, 9.014, 17.942], [9.635, 1.128, 22.775], [0.454, 7.147, 16.452], [7.04, 9.881, 23.859], [4.481, 8.042, 20.587], [0.544, 9.881, 22.294], [4.046, 9.96, 18.621], [2.29, 4.123, 19.519], [1.799, 2.878, 23.875], [1.153, 5.797, 12.783], [9.632, 4.627, 22.777], [7.272, 0.101, 19.123], [7.04, 6.38, 23.862], [1.799, 9.88, 23.876], [8.517, 9.878, 22.478], [10.011, 4.471, 20.596], [8.77, 2.455, 16.961], [5.792, 2.879, 22.272], [5.566, 2.914, 20.053], [9.745, 10.158, 18.569], [1.568, 0.195, 16.696], [7.04, 2.877, 23.861], [2.947, 8.13, 24.291], [4.378, 4.632, 22.756], [7.361, 3.981, 17.272], [5.732, 6.364, 19.938], [0.544, 2.874, 22.293], [3.263, 2.881, 22.476], [0.978, 2.999, 20.295], [0.075, 3.677, 16.904], [3.87, 6.392, 13.15], [4.378, 8.134, 22.753], [4.38, 1.132, 22.755], [6.3, 2.217, 16.895], [0.503, 8.131, 24.252], [8.186, 4.627, 24.293], [9.731, 8.298, 20.548], [9.633, 8.13, 22.777], [4.223, 4.294, 16.022], [0.036, 2.653, 18.584], [7.417, 2.907, 19.309], [0.504, 1.132, 24.252], [8.19, 1.126, 24.294], [9.06, 4.853, 17.847], [8.517, 6.38, 22.483], [2.946, 4.632, 24.29], [1.883, 8.141, 17.537], [1.195, 6.63, 19.64], [4.183, 2.554, 18.565], [5.875, 0.828, 15.872], [1.962, 8.517, 12.258], [8.845, 9.314, 16.117], [9.777, 1.161, 20.657], [0.237, 9.884, 20.229], [7.216, 2.867, 13.2], [-0.11, 3.268, 14.767], [7.608, 7.049, 14.132], [5.757, 4.692, 18.335], [0.58, 2.236, 13.495], [5.04, 2.111, 14.314], [6.091, 0.924, 11.984], [3.503, 2.791, 15.323], [1.721, 1.121, 19.737], [2.196, 7.116, 13.631], [2.559, 7.651, 19.153], [4.023, 2.126, 12.04], [6.39, 9.803, 16.708], [10.203, 0.637, 14.916], [5.563, 4.394, 12.166], [9.841, 6.111, 15.046], [7.522, 0.801, 14.705], [8.937, 9.393, 13.55]]}, "run_times": ["melt and quench of 2 cells with the learned potential PET-MAD, 64 runs (169 atoms): 2,205 to 4,944 s each on 4 vCPUs (AMD EPYC, Intel Xeon).", "r²SCAN relaxation, 128 runs (169 atoms): 111 to 1,099 s each on 16 vCPUs (AMD EPYC, Intel Xeon).", "HSE06 single point, 4 runs (169 atoms): 455 to 618 s each on 16 vCPUs (AMD EPYC)."]}